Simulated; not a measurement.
{"formula": "Cs3KCd2Br8", "space_group": "P-3m1", "property": "refractive index and optical absorption", "method": {"name": "r²SCAN+rVV10 by independent particles, moved to HSE06's gap, without excitons, local fields, phonons or spin–orbit coupling", "program": "dft", "known_error": "In our tests on 54 crystals with direct gaps over 1.2 eV, it missed the refractive index measured below the gap by 3% on average, while Abbe numbers were about a quarter too high, and absorption near the edge was often only half the measured."}, "notes": ["The onsets rest on HSE06's gap, which is too narrow in such halides, and leave out excitons, which lower a real edge and so take back part of that error. In our tests on five, that gap lay from 1.5 eV under the measured edge of absorption to 0.3 above it.", "The remaining notes are on the crystal's structure and ground state.", "The gap of a halide in r²SCAN+rVV10 is typically 25 to 35% too narrow, by our tests."], "caution": "Some of these results are doubtful; see the notes after them.", "values": {"refractive_index_at_long_wavelengths": 1.7, "electronic_permittivity": 2.88, "refractive_index_at_589_nm": 1.73, "refractive_index_at_589_nm_by_polarisation": {"across c": 1.71, "along c": 1.77}, "birefringence_at_long_wavelengths": 0.053, "birefringence_at_589_nm": 0.057, "abbe_number": 31, "onset_of_direct_absorption_at_1_per_μm_eV": 4.69, "onset_above_band_gap_eV": 0.02, "onset_of_direct_absorption_at_10_per_μm_eV": 5.36, "direct_absorption_at_589_nm_per_μm": 0, "efficiency_of_an_ideal_solar_cell_0.5_μm_thick_by_direct_absorption_percent": 0.0}, "structure": {"cell": {"a": 7.952, "c": 10.267}, "sites": [["Cs", "1a", 0, 0, 0], ["Cs", "2d", "1/3", "2/3", 0.397], ["K", "1b", 0, 0, 0.5], ["Cd", "2d", "1/3", "2/3", 0.8179], ["Br", "2d", "1/3", "2/3", 0.0634], ["Br", "6i", 0.1658, 0.8342, 0.6993]], "relaxed_in": "r²SCAN+rVV10", "starting_structure": "a calculated one from the Alexandria database"}, "ground_state": {"method": "r²SCAN+rVV10", "program": "dft", "energy_above_hull_meV_per_atom": 69, "magnetic_order": "none"}, "notes_on_the_results": {"notes": ["Every transition is moved up by 0.65 eV, which makes the least direct gap 4.67 eV, as in HSE06. That is also its band gap.", "The transition across r²SCAN+rVV10's least direct gap, at Γ, is allowed: its Kane energy 2|p|²/m is 4.16 eV, as a mean over polarisations (6.2 across c and 0.00 along c). That is summed over the 2 transitions within about 0.03 eV of the lowest.", "Some polarisation reaches 1 per μm at 4.68 eV, and at 5.09 eV all of them do, a spread of 0.41 eV. By axis, it is first reached at 4.68 eV across c and 5.09 eV along c.", "Up to 12 eV, the mean ε₂, smoothed by 0.1 eV, has 5 peaks, of which the lowest in energy and the most prominent are 1.8 at 5.9 eV, 3.3 at 7.2 eV, 4.0 at 8.1 eV and 3.5 at 9.2 eV.", "Spin–orbit coupling, which is left out, narrows the least direct gap by 0.17 eV, and may move the onsets by as much."]}, "run_times": {"this_property": ["HSE06 single point with band energies (14 atoms, 18 k-points, bands at 2 k-points): 21 s on 16 vCPUs (Intel Xeon).", "r²SCAN+rVV10 single point with independent-particle optics (14 atoms, 36 k-points, 160 bands, k·p interpolation between the k-points): 50 s on 4 vCPUs (Intel Xeon).", "r²SCAN+rVV10 single point with independent-particle optics (14 atoms, 36 k-points, 1 k-point for the optics, 43 empty bands): 35 s on 4 vCPUs (Intel Xeon).", "Together these used 11 vCPU-minutes."]}}